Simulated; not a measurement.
{"formula": "AcAuGa6", "space_group": "P4/mmm", "property": "optical response and colour of a metal", "method": {"name": "r²SCAN", "program": "dft", "known_error": "In our tests on 21 metals, its reflectance near 633 nm missed the measured one by 4 percentage points in the median, but by 19 to 28 in copper, TiN and AuAl₂, and in an earlier test by 38 in VN."}, "notes": ["The spectrum is that of independent particles, without local fields or spin–orbit coupling. The free electrons' damping isn't calculated, but taken as 0.1 eV. The transitions between bands are smeared by 0.1 eV, and their lifetimes, which would smooth peaks and dips, are left out.", "A reflectance is a flat surface's at normal incidence, and the colour is that of its mirror reflection in daylight. They and ε are means over polarisations. The film is free-standing and has that mean ε, and the sunlight is AM1.5G. The sphere is far smaller than the wavelength, and a value for a range is a mean over photon energy. The dip is the lowest clear local minimum from 390 to 750 nm, and its place is only rough.", "The lowest plasmon is taken as the first energy at which ε₁ rises through zero with an ε₂ under 2, or under 5 if that zero is sharp. The strongest peak of energy loss can lie far higher. Over 8 eV ε₁ often grazes zero, so the plasmon can be many eV wide, and another zero could have counted. Its energy hasn't been tested against measurement."], "values": {"unscreened_plasma_energy_of_free_electrons_eV": 4.73, "least_unscreened_plasma_energy_over_polarisations_eV": 3.4, "polarisation_of_plasmon_and_onset": "across c", "lowest_plasmon_eV": 13.29, "interband_onset_eV": null, "reflectance_percent": {"450 nm": 61, "550 nm": 59, "633 nm": 58, "650 nm": 57}, "permittivity_at_633_nm": {"ε1": 1.4, "ε2": 25}, "dip_in_reflectance": {"wavelength_nm": 720, "reflectance_percent": 56}, "interband_ε2": {"0.5 eV": 148, "0.75 eV": 73, "1 eV": 34, "1.25 eV": 23, "1.5 eV": 20, "2 eV": 25, "3 eV": 22, "5 eV": 5.1}, "colour_CIELAB": {"L*": 81, "a*": 0, "b*": -3, "C*": 3}, "sunlight_absorbed_by_an_opaque_piece_percent": 35, "daylight_through_a_10_nm_film_percent": 17, "width_of_hyperbolic_range_eV": 0.0, "absorption_of_a_small_sphere_in_water_um2_per_um3": {"400 to 700 nm": 10, "700 to 1350 nm": 4.7}, "mean_interband_ε2_from_800_to_2500_nm": 52}, "structure": {"cell": {"a": 4.568, "c": 7.789}, "sites": [["Ac", "1a", 0, 0, 0], ["Au", "1b", 0, 0, 0.5], ["Ga", "2h", 0.5, 0.5, 0.1592], ["Ga", "4i", 0, 0.5, 0.3263]], "relaxed_in": "r²SCAN", "starting_structure": "a guess, made by putting other elements into another crystal's structure, and relaxing or resizing it with learned potentials"}, "ground_state": {"method": "r²SCAN", "program": "dft", "energy_above_hull_meV_per_atom": 0, "magnetic_order": "none"}, "notes_on_the_results": {"notes": ["The free electrons' plasma energy is 4.73 eV (5.3 across c and 3.4 along c). The plasmon is given for light polarised across c, where the crystal conducts best. With the transitions between bands, the lowest plasmon lies at 13.29 eV, where that polarisation's ε₁ rises through zero and ε₂, with the free electrons' part, is 0.44.", "Up to 8 eV, the mean ε₂ of the transitions between bands has a local peak of 26 at 2.4 eV. For light polarised across c, the ε₂ of the transitions between bands is already over 1 at 0.3 eV, the lowest energy that is looked at, so no onset is given. A clear window, in which it stays under 1 just above the plasmon, is looked for only where the plasmon lies under 5 eV.", "At 633 nm, by axis, ε is −4.2 + 25i across c and 12 + 25i along c. Depending on the polarisation, it reflects 60% across c and 53% along c, a contrast of 8 points by the unrounded values.", "The absorption of a small sphere of it in water has no strong, clear peak between 0.5 and 5 eV, but rises to 72 μm² per μm³ by 5 eV. The sphere's plasmon needs ε₁ near −3.5 and a small ε₂.", "From 1.05 eV to 2.86 eV, ε₁ is negative for one polarisation and positive for another. But to count as hyperbolic it has to be larger in size than ε₂ in both, and no such range is 0.05 eV wide. Within that stretch it comes nearest at 1.58 eV, where ε is −8.3 + 21i across c and 7.6 + 19i along c."]}, "run_times": {"this_property": ["r²SCAN single point with independent-particle optics (8 atoms, 384 k-points, 59 empty bands, k·p interpolation between the k-points): 16 min on 4 vCPUs (Intel Xeon)."]}}